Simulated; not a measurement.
{"formula": "RbKFe4S6", "space_group": "Amm2", "property": "effective masses", "method": {"name": "r²SCAN without spin–orbit coupling or phonons, as the bare bands' conductivity masses, averaged over each edge's carriers at 300 K", "program": "The DFT code and BoltzTraP2 26.3.1"}, "notes": ["A carrier's mass is the harmonic mean over directions.", "The distance to the next band is the least at one k-point, among the states within 0.1 eV of the edge.", "The moments are held in their order, which a real crystal may have lost at 300 K. Another order, even of nearly the same energy, can halve or double a heavy mass.", "The remaining notes are on the crystal's structure and ground state.", "r²SCAN can choose the wrong magnetic order, or give one to a crystal that really has none."], "caution": "Some of these results are doubtful; see the notes after them.", "structure": {"cell": {"a": 5.479, "b": 9.154, "c": 11.313}, "sites": [["Rb", "2a", 0, 0, 0], ["K", "2b", 0.5, 0, 0.3416], ["Fe", "8f", 0.2499, 0.1459, 0.6697], ["S", "2a", 0, 0, 0.5551], ["S", "2b", 0.5, 0, 0.7846], ["S", "4d", 0, 0.2211, 0.2787], ["S", "4e", 0.5, 0.2269, 0.0567]], "relaxed_in": "r²SCAN", "starting_structure": "a calculated one from the Materials Project"}, "values": {"electron_mass_mₑ": 14, "electron_masses_by_direction_mₑ": {"along a": 11, "along b": 17, "along c": 18}, "electron_density_of_states_mass_mₑ": 15, "effective_density_of_conduction_states_at_300_K_per_cm3": 1.5e+21, "distance_to_the_next_conduction_band_of_its_spin_eV": 0.0, "hole_mass_mₑ": 7.8, "hole_masses_by_direction_mₑ": {"along a": 3.8, "along c": 16, "along b": 17}, "hole_density_of_states_mass_mₑ": 9.2, "effective_density_of_valence_states_at_300_K_per_cm3": 7e+20, "distance_to_the_next_valence_band_of_its_spin_eV": 0.0}, "ground_state": {"method": "r²SCAN", "program": "dft", "energy_above_hull_meV_per_atom": 1, "magnetic_order": "antiferromagnetic"}, "notes_on_the_results": {"notes": ["HSE06 puts a band edge in another valley, so the masses may differ from these.", "The gap of these bands, 1.38 eV, is well under HSE06's, 2.50, but HSE06 can overstate the gaps of such compounds, so either may be the nearer.", "The magnetic cell is twice as large as the crystal's primitive cell. That folds the bands, so the next band can be the same one, brought from another wavevector.", "The remaining notes are on the crystal's structure and ground state.", "Without a U, the gap in r²SCAN of a compound with moments on an open d shell can be several times too narrow."], "on_the_method": {"known_error": "We have no test on magnets or on bands as narrow as its electrons' and holes', whose masses depend strongly on the functional, and whose real carriers often hop as small polarons."}}, "run_times": {"this_property": ["r²SCAN single point with band energies, 6 runs (24 atoms, 64 k-points, spin-polarised): from 26 s (bands at 26 k-points) to 4.6 min (bands at 320 k-points) on 16 vCPUs, summing to 11 min.", "BoltzTraP2, band interpolation and Boltzmann transport (24 atoms, 36 bands, 269 irreducible k-points): 8 s on 4 vCPUs (AMD EPYC).", "Together these used 3.1 vCPU-hours."]}}